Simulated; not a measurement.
{"series": "Ions by the loss of OMe from Ge(OMe)X3, in the gas", "what_changes": "the ligand X", "about": "These values are gathered from the members' own records, and the series may have further members that aren't given here. A pair of members is compared in the methods that have both. The methods disagree on it if two put it in opposite orders, each by more than any stated margin, and it's otherwise too close to tell if one is within that margin. Signs are counted likewise. A percentage is null where the mean size is within the margin. Agreement between methods doesn't show that they're right.", "quantities": [{"quantity": "the threshold at 0 K of dissociative attachment, with the electron on what is lost, in eV", "methods_and_checks": ["A threshold is the least energy that an electron has to bring for the parts at rest, with no barrier or resonance calculated, and a negative one means that the step gives out energy. Single points in PySCF, in a triple-zeta basis with diffuse functions (quadruple zeta for CCSD(T)), on ωB97X-D3(BJ) structures, with a shared spin–orbit shift and, unless the value is vertical, zero-point energy. A member may never have been made. Each ion has the lowest form that any start reached. Other isomers weren't searched for, and may lie lower. Thresholds of attachment aren't checked against measurements."], "members": [{"member": "e⁻ + GeH3(OMe) → GeH3 + OCH3⁻ (X = H)", "ωB97M-V": 2.17, "PBE0-D3(BJ)": 2.11, "r²SCAN-D4": 2.04, "B2GP-PLYP-D3(BJ)": 2.25, "CCSD(T)": 2.24}, {"member": "e⁻ + GeMe3(OMe) → GeMe3 + OCH3⁻ (X = Me)", "ωB97M-V": 2.51, "PBE0-D3(BJ)": 2.42, "r²SCAN-D4": 2.36, "B2GP-PLYP-D3(BJ)": 2.55, "CCSD(T)": 2.6}, {"member": "e⁻ + GeCl3(OMe) → GeCl3 + OCH3⁻ (X = Cl)", "ωB97M-V": 2.11, "PBE0-D3(BJ)": 2.02, "r²SCAN-D4": 1.96, "B2GP-PLYP-D3(BJ)": 2.2, "CCSD(T)": 2.28}], "agreement": {"margin": 0.05, "all methods": {"on_each_member's_sign": {"agree": 3, "disagree": 0}, "on_each_pair's_order": {"agree": 2, "disagree": 0, "too_close_to_tell": 1}}, "PBE0-D3(BJ) against ωB97M-V": {"on_each_member's_sign": {"agree": 3, "disagree": 0}, "on_each_pair's_order": {"agree": 3, "disagree": 0}, "mean_difference": -0.08, "mean_absolute_difference_as_percent_of_the_mean_size": 3.5, "mean_absolute_difference_in_changes_between_members_as_percent_of_their_mean_size": 7.5}, "r²SCAN-D4 against ωB97M-V": {"on_each_member's_sign": {"agree": 3, "disagree": 0}, "on_each_pair's_order": {"agree": 3, "disagree": 0}, "mean_difference": -0.143, "mean_absolute_difference_as_percent_of_the_mean_size": 6.3, "mean_absolute_difference_in_changes_between_members_as_percent_of_their_mean_size": 5.0}, "B2GP-PLYP-D3(BJ) against ωB97M-V": {"on_each_member's_sign": {"agree": 3, "disagree": 0}, "on_each_pair's_order": {"agree": 2, "disagree": 0, "too_close_to_tell": 1}, "mean_difference": 0.07, "mean_absolute_difference_as_percent_of_the_mean_size": 3.1, "mean_absolute_difference_in_changes_between_members_as_percent_of_their_mean_size": 12.5}, "CCSD(T) against ωB97M-V": {"on_each_member's_sign": {"agree": 3, "disagree": 0}, "on_each_pair's_order": {"agree": 2, "disagree": 0, "too_close_to_tell": 1}, "mean_difference": 0.11, "mean_absolute_difference_as_percent_of_the_mean_size": 4.9, "mean_absolute_difference_in_changes_between_members_as_percent_of_their_mean_size": 25.0}}}, {"quantity": "the threshold at 0 K of dissociative ionisation, in eV", "methods_and_checks": ["A threshold is the least energy that an electron has to bring for the parts at rest, with no barrier or resonance calculated, and a negative one means that the step gives out energy. Single points in PySCF, in a triple-zeta basis with diffuse functions (quadruple zeta for CCSD(T)), on ωB97X-D3(BJ) structures, with a shared spin–orbit shift and, unless the value is vertical, zero-point energy. A member may never have been made. Each ion has the lowest form that any start reached. Other isomers weren't searched for, and may lie lower. The check that follows covers only the members that are marked as within it. On 16 measured thresholds of dissociative ionisation (of halomethanes, three hydrides and three carbonyls), ωB97M-V is off by a mean of 0.25 eV (2.1%), which passes the limit of 3% that was set beforehand, as do its trends."], "members": [{"member": "e⁻ + GeH3(OMe) → GeH3⁺ + OCH3 + 2 e⁻ (X = H)", "ωB97M-V": 11.53, "PBE0-D3(BJ)": 11.5, "r²SCAN-D4": 11.58, "B2GP-PLYP-D3(BJ)": 11.65, "CCSD(T)": 11.75}, {"member": "e⁻ + GeMe3(OMe) → GeMe3⁺ + OCH3 + 2 e⁻ (X = Me)", "ωB97M-V": 10.2, "PBE0-D3(BJ)": 10.06, "r²SCAN-D4": 10.11, "B2GP-PLYP-D3(BJ)": 10.31, "CCSD(T)": 10.46}, {"member": "e⁻ + GeCl3(OMe) → GeCl3⁺ + OCH3 + 2 e⁻ (X = Cl)", "ωB97M-V": 12.06, "PBE0-D3(BJ)": 11.93, "r²SCAN-D4": 11.94, "B2GP-PLYP-D3(BJ)": 12.16, "CCSD(T)": 12.26}], "agreement": {"margin": 0.05, "all methods": {"on_each_member's_sign": {"agree": 3, "disagree": 0}, "on_each_pair's_order": {"agree": 3, "disagree": 0}}, "PBE0-D3(BJ) against ωB97M-V": {"on_each_member's_sign": {"agree": 3, "disagree": 0}, "on_each_pair's_order": {"agree": 3, "disagree": 0}, "mean_difference": -0.1, "mean_absolute_difference_as_percent_of_the_mean_size": 0.9, "mean_absolute_difference_in_changes_between_members_as_percent_of_their_mean_size": 5.9}, "r²SCAN-D4 against ωB97M-V": {"on_each_member's_sign": {"agree": 3, "disagree": 0}, "on_each_pair's_order": {"agree": 3, "disagree": 0}, "mean_difference": -0.0533, "mean_absolute_difference_as_percent_of_the_mean_size": 0.8, "mean_absolute_difference_in_changes_between_members_as_percent_of_their_mean_size": 9.1}, "B2GP-PLYP-D3(BJ) against ωB97M-V": {"on_each_member's_sign": {"agree": 3, "disagree": 0}, "on_each_pair's_order": {"agree": 3, "disagree": 0}, "mean_difference": 0.11, "mean_absolute_difference_as_percent_of_the_mean_size": 1.0, "mean_absolute_difference_in_changes_between_members_as_percent_of_their_mean_size": 1.1}, "CCSD(T) against ωB97M-V": {"on_each_member's_sign": {"agree": 3, "disagree": 0}, "on_each_pair's_order": {"agree": 3, "disagree": 0}, "mean_difference": 0.227, "mean_absolute_difference_as_percent_of_the_mean_size": 2.0, "mean_absolute_difference_in_changes_between_members_as_percent_of_their_mean_size": 3.2}}}, {"quantity": "the threshold at 0 K of dissociative attachment, with the electron on what remains, in eV", "methods_and_checks": ["A threshold is the least energy that an electron has to bring for the parts at rest, with no barrier or resonance calculated, and a negative one means that the step gives out energy. Single points in PySCF, in a triple-zeta basis with diffuse functions (quadruple zeta for CCSD(T)), on ωB97X-D3(BJ) structures, with a shared spin–orbit shift and, unless the value is vertical, zero-point energy. A member may never have been made. Each ion has the lowest form that any start reached. Other isomers weren't searched for, and may lie lower. Thresholds of attachment aren't checked against measurements."], "members": [{"member": "e⁻ + GeH3(OMe) → GeH3⁻ + OCH3 (X = H)", "ωB97M-V": 2.0, "PBE0-D3(BJ)": 1.91, "r²SCAN-D4": 1.85, "B2GP-PLYP-D3(BJ)": 2.23, "CCSD(T)": 2.17}, {"member": "e⁻ + GeMe3(OMe) → GeMe3⁻ + OCH3 (X = Me)", "ωB97M-V": 2.75, "PBE0-D3(BJ)": 2.69, "r²SCAN-D4": 2.62, "B2GP-PLYP-D3(BJ)": 2.89, "CCSD(T)": 2.88}, {"member": "e⁻ + GeCl3(OMe) → GeCl3⁻ + OCH3 (X = Cl)", "ωB97M-V": -0.3, "PBE0-D3(BJ)": -0.34, "r²SCAN-D4": -0.37, "B2GP-PLYP-D3(BJ)": -0.11, "CCSD(T)": -0.03}], "agreement": {"margin": 0.05, "all methods": {"on_each_member's_sign": {"agree": 2, "disagree": 0, "too_close_to_tell": 1}, "on_each_pair's_order": {"agree": 3, "disagree": 0}}, "PBE0-D3(BJ) against ωB97M-V": {"on_each_member's_sign": {"agree": 3, "disagree": 0}, "on_each_pair's_order": {"agree": 3, "disagree": 0}, "mean_difference": -0.0633, "mean_absolute_difference_as_percent_of_the_mean_size": 3.8, "mean_absolute_difference_in_changes_between_members_as_percent_of_their_mean_size": 1.6}, "r²SCAN-D4 against ωB97M-V": {"on_each_member's_sign": {"agree": 3, "disagree": 0}, "on_each_pair's_order": {"agree": 3, "disagree": 0}, "mean_difference": -0.117, "mean_absolute_difference_as_percent_of_the_mean_size": 6.9, "mean_absolute_difference_in_changes_between_members_as_percent_of_their_mean_size": 2.6}, "B2GP-PLYP-D3(BJ) against ωB97M-V": {"on_each_member's_sign": {"agree": 3, "disagree": 0}, "on_each_pair's_order": {"agree": 3, "disagree": 0}, "mean_difference": 0.187, "mean_absolute_difference_as_percent_of_the_mean_size": 11.1, "mean_absolute_difference_in_changes_between_members_as_percent_of_their_mean_size": 3.0}, "CCSD(T) against ωB97M-V": {"on_each_member's_sign": {"agree": 2, "disagree": 0, "too_close_to_tell": 1}, "on_each_pair's_order": {"agree": 3, "disagree": 0}, "mean_difference": 0.19, "mean_absolute_difference_as_percent_of_the_mean_size": 11.3, "mean_absolute_difference_in_changes_between_members_as_percent_of_their_mean_size": 4.6}}}]}